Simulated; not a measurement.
{"formula": "Sr3Mg4In4", "space_group": "Immm", "property": "electric field gradients and quadrupole couplings", "method": {"name": "r²SCAN", "program": "dft", "known_error": "In our tests on 74 crystals, 83 quadrupole couplings of various elements lay typically 10% from the measured ones, and within 25% four times in five, though small ones can be far off."}, "notes": ["The gradients are for atoms at rest. Vzz is the tensor's principal value of largest size. A coupling is the size of eQVzz/h, for the isotope's tabulated quadrupole moment Q (Stone, IAEA, INDC(NDS)-0833, 2021). A site's number counts its element's sites in the structure's order.", "Spin–orbit coupling is left out, which can move the gradients at and beside In. In our tests it moved some heavy elements' by next to nothing, and Bi's in Bi₂Se₃ by over half."], "caution": "Some of these results are doubtful; see the notes after them.", "values": {"sites": {"Sr1": {"Vzz_1e21_V_per_m2": 1.9, "asymmetry": 0.74, "isotope": "87Sr", "quadrupole_coupling_size_MHz": 14.0, "highest_NQR_line_MHz": 2.23}, "Sr2": {"Vzz_1e21_V_per_m2": 4.18, "asymmetry": 0.08, "isotope": "87Sr", "quadrupole_coupling_size_MHz": 30.8, "highest_NQR_line_MHz": 5.14}, "Mg": {"Vzz_1e21_V_per_m2": -0.57, "asymmetry": 0.46, "isotope": "25Mg", "quadrupole_coupling_size_MHz": 2.73, "highest_NQR_line_MHz": 0.789}, "In1": {"Vzz_1e21_V_per_m2": 6.75, "asymmetry": 0.04, "Vzz_axis": "along a", "isotope": "115In", "quadrupole_coupling_size_MHz": 126, "highest_NQR_line_MHz": 21.0}, "In2": {"Vzz_1e21_V_per_m2": -7.83, "asymmetry": 0.0, "Vzz_axis": "along a", "isotope": "115In", "quadrupole_coupling_size_MHz": 146, "highest_NQR_line_MHz": 24.4}}}, "structure": {"cell": {"a": 4.87, "b": 8.136, "c": 16.284}, "sites": [["Sr", "2a", 0, 0, 0], ["Sr", "4j", 0.5, 0, 0.3747], ["Mg", "8l", 0, 0.3096, 0.3272], ["In", "4h", 0, 0.1829, 0.5], ["In", "4i", 0, 0, 0.2193]], "relaxed_in": "r²SCAN", "starting_structure": "a calculated one from the Alexandria database"}, "ground_state": {"method": "r²SCAN", "program": "dft", "energy_above_hull_meV_per_atom": 13, "magnetic_order": "none"}, "notes_on_the_results": {"notes": ["At In2, a coarser mesh of k-points changes the gradient by 6%.", "By Löwdin's projections, In1's p orbital along the axis of Vzz holds 0.83 electrons, and the two across it 0.92 each on average; In2's p orbital along the axis of Vzz holds 1.21 electrons, and the two across it 1.06 each on average. These counts move charge from anions to cations, so they compare only between sites with like neighbours, and to about 0.03 electron. In our tests an imbalance of under 0.2 electron followed the gradient poorly.", "At Sr1, Sr2 and Mg, a coarser mesh of k-points may change the gradient by up to a quarter, or by 0.04 × 10²¹ V/m² where it is small."]}, "run_times": {"this_property": ["r²SCAN single point with electric field gradients (11 atoms, 648 k-points): 16 s on 16 vCPUs (AMD EPYC).", "r²SCAN single point with electric field gradients (11 atoms, 288 k-points): 24 s on 4 vCPUs (AMD EPYC).", "r²SCAN single point (11 atoms, 288 k-points): 41 s on 4 vCPUs (AMD EPYC).", "Together these used 8.6 vCPU-minutes."]}}